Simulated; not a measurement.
{"formula": "HfPd5Sb", "space_group": "P4/mmm", "property": "relaxed structure and formation energy", "method": {"name": "r²SCAN", "program": "dft", "known_error": "On alloys and other crystals with few anions or none in our tests, it missed measured formation enthalpies by 0.05 eV per atom and volumes by 1.5% on average. Its competing phases and elements may have used any of our builds. Put on one zero, their energies agreed within 0.13 meV per atom in nine of ten, but about one magnetic run in fifty ended in another state."}, "notes": ["A learned potential took the relaxation's first steps, and DFT finished it. No distortion of lower symmetry was looked for, except any that an order of spins or orbitals brings, so the crystal may be unstable against one.", "The values with spin–orbit coupling rest on a further run, with no atom moved. All the others leave it out.", "The hull is built from a list of measured and predicted phases of these elements, in the same method. Most of those were relaxed by a learned potential and then loosely by DFT, which in a few left the potential's cell as it was.", "In our tests the cohesive energies of 22 transition metals missed by 0.4 eV per atom on average, and a compound carries its elements' errors in proportion.", "The states at the Fermi level are averaged over about 0.1 eV.", "A label such as Pd1 counts that element's sites, in the structure's order.", "The formation energy is relative to hcp Hf, fcc Pd (ferromagnetic in r²SCAN, unlike the real metal; the moments lower that metal by about 10 meV per Pd atom) and rhombohedral Sb.", "Our list of phases has no other structure of this formula, so none was compared."], "structure": {"cell": {"a": 4.019, "c": 7.523}, "sites": [["Hf", "1a", 0, 0, 0], ["Pd", "1c", 0.5, 0.5, 0], ["Pd", "4i", 0, 0.5, 0.2599], ["Sb", "1d", 0.5, 0.5, 0.5]], "relaxed_in": "r²SCAN", "before_relaxation": {"source": "a calculated one from the Alexandria database", "space_group": "P4/mmm", "cell": {"a": 4.069, "c": 7.515}, "sites": [["Hf", "1a", 0, 0, 0], ["Pd", "1c", 0.5, 0.5, 0], ["Pd", "4i", 0, 0.5, 0.2606], ["Sb", "1d", 0.5, 0.5, 0.5]]}}, "values": {"formation_energy_eV_per_atom": -0.669, "energy_above_hull_meV_per_atom": 26, "cohesive_energy_eV_per_atom": 4.87, "band_gap_eV": 0.0, "states_at_fermi_level_per_eV_per_atom": 0.3, "unenhanced_sommerfeld_coefficient_mJ_per_K2_per_mol_of_atoms": 0.7, "density_g_per_cm3": 11.37, "volume_Å3_per_atom": 17.36, "magnetic_order": "none", "formation_energy_with_spin_orbit_eV_per_atom": -0.665, "band_gap_with_spin_orbit_eV": 0.0, "states_at_fermi_level_with_spin_orbit_per_eV_per_atom": 0.3, "dimensions_of_bonding": 3, "is_polar": false, "nearest_neighbours_Å": {"Pd–Sb": 2.7, "Hf–Pd": 2.8, "Pd–Pd": 2.8}, "neighbours": {"Hf": "12 Pd (8 at 2.80 and 4 at 2.84 Å) [cuboctahedron]", "Pd1": "8 Pd at 2.80 Å and 4 Hf at 2.84 Å [cuboctahedron]", "Pd2": "2 Sb at 2.70 Å, 2 Hf at 2.80 Å and 6 Pd (2 at 2.80 and 4 at 2.84 Å)", "Sb": "8 Pd at 2.70 Å [distorted cube]"}, "lowest_mixture_of_other_formulas": [{"formula": "HfPd3", "space_group": "P6_3/mmc", "share_of_atoms": 0.571, "formation_energy_eV_per_atom": -0.881, "structure_is_from": "the Materials Project"}, {"formula": "Pd2Sb", "space_group": "Cmc2_1", "share_of_atoms": 0.429, "formation_energy_eV_per_atom": -0.446, "structure_is_from": "the Materials Project"}], "energy_above_that_mixture_meV_per_atom": 26}, "notes_on_the_results": {"notes": ["No lower state came from starting with parallel spins."]}, "run_times": {"relaxation_and_ground_state": ["The learned potential PET-MAD, first guess at the structure, which DFT may not use (7 atoms): 12 s on 4 vCPUs (Intel Xeon).", "r²SCAN single point, 5 runs (7 atoms): from 6 s (294 k-points, spin-polarised, light settings) to 18 s (720 k-points) on 4 vCPUs (AMD EPYC), summing to 57 s.", "r²SCAN relaxation (7 atoms, 294 k-points, 4 steps): 12 s on 4 vCPUs (AMD EPYC).", "r²SCAN single point with band energies (7 atoms, 384 k-points, bands at 160 k-points): 10 s on 4 vCPUs (AMD EPYC).", "r²SCAN single point with density of states (7 atoms, 144 k-points, 1,152-point k-mesh for the density of states): 19 s on 4 vCPUs (AMD EPYC).", "r²SCAN+SOC single point with density of states (7 atoms, 144 k-points, 1,152-point k-mesh for the density of states): 17 s on 16 vCPUs (AMD EPYC).", "Together these used 12 vCPU-minutes."]}}